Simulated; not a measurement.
{"formula": "Fe14IrZn", "space_group": "Cmmm", "property": "magnetocrystalline anisotropy and orbital moments", "method": {"name": "r²SCAN with spin–orbit coupling, in the projected form, by second variation, summed by tetrahedra, without the spins' canting", "program": "dft", "known_error": "On 20 ferromagnetic metals in our tests, given their measured structures and orders, it had the measured easy direction for 16 and the anisotropy constant within a factor of two for 10, but another order can reverse its sign. r²SCAN has no unique form for spins that can tilt. On 60 random magnets with small cells, in the DFT code but with smearing, older PAW data and coarser k-meshes, the spin–orbit part in its multicollinear form, which we trust less, differed from the projected form's by a median of 21%, and had the other sign for 6."}, "notes": ["The anisotropy field is 2K/M, the magnetic hardness is √(K/μ₀M²), and the bound on the energy product is for a coercivity as large as that field.", "With so heavy an element, second variation can be a third off a self-consistent result.", "The anisotropy is for 0 K, and includes the dipolar energy. We haven't tested the orbital moments against measurements.", "An element's sites are numbered as they come in the structure.", "The remaining notes are on the crystal's structure and ground state.", "r²SCAN puts the magnetic metals Cr, Fe and Co too low in energy beside many of their compounds, so one that has been made can seem unstable, most of all where that element is among its competing phases.", "The magnetic orders were compared without spin–orbit coupling, which is strong on Ir, and can change which is lowest.", "r²SCAN can give a metal moments that are too large, or that the real one lacks, and can choose the wrong order."], "structure": {"cell": {"a": 5.815, "b": 8.187, "c": 8.119}, "sites": [["Fe", "2a", 0, 0, 0], ["Fe", "2b", 0.5, 0, 0], ["Fe", "4e", 0.25, 0.25, 0], ["Fe", "4f", 0.25, 0.25, 0.5], ["Fe", "8n", 0, 0.2493, 0.2487], ["Fe", "8o", 0.2491, 0, 0.2434], ["Ir", "2c", 0.5, 0, 0.5], ["Zn", "2d", 0, 0, 0.5]], "relaxed_in": "r²SCAN", "starting_structure": "a calculated one from the Alexandria database"}, "values": {"anisotropy_constant_MJ_per_m3": 0.21, "anisotropy_energy_meV_per_magnetic_atom": 0.018, "easy_axis": "b", "hard_axis": "a", "direction_is_clear_of_the_k_point_error": true, "anisotropy_field_T": 0.23, "magnetic_hardness_parameter": 0.23, "bound_on_the_energy_product_kJ_per_m3": 379, "spin_magnetisation_T": 2.28, "orbital_moments_μB": {"spins along b": {"Fe1": 0.053, "Fe2": 0.048, "Fe3": 0.045, "Fe4": 0.055, "Fe5": 0.047, "Fe6": 0.065, "Ir": 0.063}, "spins along c": {"Fe1": 0.047, "Fe2": 0.045, "Fe3": 0.049, "Fe4": 0.09, "Fe5": 0.05, "Fe6": 0.051, "Ir": 0.067}}}, "ground_state": {"method": "r²SCAN", "program": "dft", "energy_above_hull_meV_per_atom": 13, "magnetic_order": "ferromagnetic"}, "notes_on_the_results": {"notes": ["Spin–orbit coupling is added to the collinear state by second variation. In r²SCAN the spin moments within atomic spheres are Fe1 2.76, Fe2 2.75, Fe3 2.85, Fe4 2.82, Fe5 2.78, Fe6 2.84, Ir 0.70, Zn −0.09 μB. The magnetic atoms are taken to be those of Fe1, Fe2, Fe3, Fe4, Fe5 and Fe6.", "The easiest direction is b. Spins along c cost 0.0182 meV per magnetic atom more, and along a, the hardest, 0.1071. The barrier between the first two is K = 0.211 MJ/m³, to within about 0.049 from the k-points and how they are summed.", "In meV per magnetic atom, the energy along c less that along b is made of +0.0079 from spin–orbit coupling in second variation with smearing, +0.0085 from removing the smearing and +0.0018 from the dipolar fields between the atoms (without a sample's shape). Half the change in each element's spin–orbit energy is Fe +0.0055, Ir −0.0062, Zn +0.0002. That splits what two elements cause together equally between them, and would add up to the first part if second order were exact. Here the shares add up to −0.0006, which is far from it, so they are at best a rough guide to which element causes the anisotropy.", "Orbital moments are means over a site's atoms, projected on orthogonalised (Löwdin) atomic orbitals, in second variation, and positive where parallel to the atom's spin.", "The dipolar part is summed over the spin density of the run without spin–orbit coupling. It leaves out each atom's field on itself, taking an atom to be all the points that lie nearest to it. With touching spheres as the atoms, it would be +0.0017 meV per magnetic atom, in place of +0.0018.", "In its projected form, r²SCAN sees the spin density only along the direction that is being tested, so a tilt of the spins away from that direction has no exchange field. Symmetry lets the spins cant when they lie along some of these directions. The projected form leaves out the energy of that canting, which can exceed the whole anisotropy, and reverse its sign.", "The finest k-mesh has 6,912 points. The directions' energies are summed on it by tetrahedra, which have no smearing but converge more slowly with the k-mesh. The density, the spin and orbital moments and the elements' shares have a Gaussian smearing of 0.1 eV. The PAW data and the cutoff, of 627 eV, are the defaults of the DFT code."]}, "run_times": {"this_property": ["r²SCAN single point (16 atoms, 256 k-points, spin-polarised): 76 s on 8 vCPUs (Intel Xeon).", "NumPy and SciPy, dipolar sum over the spin density: 10 s on 8 vCPUs (Intel Xeon).", "r²SCAN single point with force-theorem magnetic anisotropy, continued from the converged state, 2 runs (16 atoms, 256 k-points, spin-polarised): 15 min (2,048-point k-mesh for the non-self-consistent bands) and 39 min (6,912-point k-mesh for the non-self-consistent bands) on 8 vCPUs (Intel Xeon).", "Together these used 7.3 vCPU-hours."]}}